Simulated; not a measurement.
{"formula": "MnFe3Sn2(PO4)6", "space_group": "R3", "property": "band gap", "method": {"name": "HSE06, without phonons or spin–orbit coupling, but for the values that name the coupling", "program": "dft", "known_error": "In our tests on 44 magnetic insulators of 3d metals, HSE06 missed the measured gap, mostly an edge of absorption, by 0.7 eV on average, and was usually too wide."}, "notes": ["The least direct gap is taken within one spin.", "That is with the moments along c, and is only an estimate, since a magnet's band edges may be other states in the two methods.", "Coordinates of k are in the reciprocal axes of the conventional cell.", "The remaining notes are on the crystal's structure and ground state.", "r²SCAN+U can choose the wrong magnetic order, or give one to a crystal that really has none."], "values": {"band_gap_eV": 1.24, "gap_type": "between opposite spins", "valence_top_at": "zone-boundary point k = (0, 0.5, 1)", "conduction_bottom_at": "Γ", "least_direct_gap_eV": 1.32, "least_direct_gap_at": "Γ", "band_gap_with_spin_orbit_eV": 1.24, "sizes_of_the_largest_moments_within_atomic_spheres_μB": {"Mn": 4.14, "Fe": 3.99, "O": 0.1}}, "structure": {"cell": {"a": 8.715, "c": 20.183}, "sites": [["Mn", "3a", 0, 0, 0.0032], ["Fe", "3a", 0, 0, 0.1959], ["Fe", "3a", 0, 0, 0.5026], ["Fe", "3a", 0, 0, 0.6955], ["Sn", "3a", 0, 0, 0.3492], ["Sn", "3a", 0, 0, 0.8482], ["P", "9b", 0.0278, 0.3633, 0.7636], ["P", "9b", 0.0317, 0.6689, 0.2665], ["O", "9b", 0.0179, 0.2049, 0.1555], ["O", "9b", 0.0045, 0.7841, 0.6641], ["O", "9b", 0.0036, 0.1768, 0.7788], ["O", "9b", 0.0001, 0.8325, 0.2738], ["O", "9b", 0.1108, 0.4413, 0.6985], ["O", "9b", 0.147, 0.6897, 0.2071], ["O", "9b", 0.1659, 0.5005, 0.0912], ["O", "9b", 0.16, 0.6721, 0.5841]], "relaxed_in": "r²SCAN+U (U = 1.7 eV on Mn and 2.5 eV on Fe)", "starting_structure": "a calculated one from the Materials Project"}, "ground_state": {"method": "r²SCAN+U", "program": "dft", "energy_above_hull_meV_per_atom": 88, "band_gap_eV": 0.72, "band_gap_with_spin_orbit_eV": 0.72, "magnetic_order": "ferrimagnetic"}, "notes_on_the_results": {"notes": ["The valence top is in the majority spin, and the conduction bottom in the other.", "Spin–orbit coupling doesn't change the gap in r²SCAN+U on this structure, and so is taken not to change HSE06's."]}, "run_times": {"this_property": ["HSE06 single point with band energies (36 atoms, 16 k-points, bands at 4 k-points, spin-polarised): 2.3 min on 16 vCPUs (AMD EPYC)."]}}